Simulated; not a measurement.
{"material": "Al0.75Sc0.25N with Mg on 4.17% of the cation sites and O on 4.17% of the anion sites, stress-free", "wanted": "its permittivity, stiffness and piezoelectric constants", "series": ["Wurtzites with 2 Mg on cation sites and 2 O on anion sites, in a cell of 48 formula units, stress-free: the host changes", "Al0.75Sc0.25N with n Mg on cation sites and n O on anion sites, in a cell of 48 formula units, stress-free: the number n changes", "Al0.75Sc0.25N with 2 X on cation sites and 2 O on anion sites, in a cell of 48 formula units, stress-free: the element X changes"], "method": "Plane-wave PAW DFT in our DFT code, at 0 K, in a neutral periodic cell of 48 formula units, Al34Sc12Mg2N46O2, with a smooth cutoff centred at 570 eV (510 in HSE06). Structures were searched with the learned potential PET-MAD, and relaxed on the forces of r²SCAN+rVV10. The cations are in one fixed quasi-random arrangement. Vacancies and guest anions are on the lowest sites that a search of the stress-free phase found. The cell's a and c are relaxed, and it keeps its hexagonal shape. Values in r²SCAN, PBEsol, LDA and HSE06 are each relaxed again in that functional, on its own lattice. Gaps are between the last filled and the first empty level on four k-points that include Γ, after a search for lower electronic states. Optical permittivities and Born charges are by perturbation theory, on k-points that our DFT code refines. The ions' harmonic response, the stiffness and the Berry phases are by finite differences on the k-point (¼, ¼, ¼), and in HSE06 on those four points.", "definitions": "Permittivities are relative and at fixed strain, stiffnesses are at fixed field, and piezoelectric constants are the proper ones. All are those of one domain, with no part from moving walls, hopping defects or a change of phase. Axis 3 is c, from a cation to the anion that it bonds along c, and the tensors are averaged about it. d33f = e33/C33 and e31f = e31 − e33·C13/C33 are a clamped film's, kt² = e33²/(e33² + ε₀·ε33·C33), and the sound speed is the longitudinal one at open circuit. The effective polar frequency is that at which one vibration with all the Born charges' strength would give the ions' part of the permittivity. The shifts are means along axis 3, for a field or a strain along it, and linearity is tested only there. Coordinations are Hoppe's effective ones.", "known_errors": ["Mean errors of r²SCAN+rVV10 against measurements at room temperature, with marks that were set beforehand: undoped wurtzites' stiffness, 5% on 15 values (mark 10%); undoped wurtzites' piezoelectric constants, 17% on 6 values (mark 20%); undoped wurtzites' static permittivity, 8% on 5 values (mark 15%); AlScN's stiffness, 5% on 14 values (mark 10%) and 8% on 6 changes with doping (mark 50%); AlScN's piezoelectric constants e, 10% on 11 values (mark 20%) and 22% on 2 changes with doping (mark 50%); AlScN's piezoelectric constants d, 13% on 7 values (mark 30%); d33 in wurtzite alloys other than AlScN, 57% on 4 values (mark 30%), which misses; their gain in d33, 37% on 6 changes with doping (mark 50%); AlN alloys' coupling, 36% on 7 values (mark 30%) and 65% on 2 changes with doping (mark 50%), which misses; AlN alloys' sound speed, 6% on 5 values (mark 7%) and 20% on 3 changes with doping (mark 50%); AlN alloys' static permittivity, 19% on 8 values (mark 20%); wurtzites' optical permittivity, 12% on 11 values (mark 10%) and 37% on 5 changes with doping (mark 50%), which misses.", "For AlN and its alloys alone, the sizes were off by these amounts: static permittivity −35 to +15% (9 values); constants e −13 to +24% (14 values); constants d −22 to +28% (9 values); coupling −4 to +94% (7 values); stiffness −16 to +14% (19 values); optical permittivity −6 to −3% (3 values).", "Most alloys' measured values are films' or resonators', and laboratories differ by up to about half, so that error may not all be the method's. Strained films, GaN's piezoelectric constants and hosts other than AlN, GaN and ZnO weren't checked against measurements.", "Against denser k-meshes, in three alloys, the semilocal permittivities, stiffnesses and e33 moved by 0.2% at most, and the shears' e by under 2%.", "In 8 polar cells VASP, along our DFT code's patterns of shifts, differed on average by 12.6% in the ions' part of ε33, 1.2% in e33 and 0.3% in C33.", "In 12 nitride alloys, the standard deviation between two or three quasi-random arrangements was 0 to 8% in e33, 1 to 12% in d33f and 0 to 5% in ε33."], "phases": {"wurtzite": {"static_permittivity_33": {"r²SCAN+rVV10": 12.15, "r²SCAN": 12.16, "PBEsol": 13.0, "LDA": 12.8, "HSE06": 12.07}, "static_permittivity_11": {"r²SCAN+rVV10": 9.02, "r²SCAN": 9.06, "PBEsol": 9.56, "LDA": 9.37, "HSE06": 8.87}, "optical_permittivity_33": {"r²SCAN+rVV10": 4.93, "r²SCAN": 4.91, "PBEsol": 5.4, "LDA": 5.33, "HSE06": 4.72}, "optical_permittivity_11": {"r²SCAN+rVV10": 4.74, "r²SCAN": 4.73, "PBEsol": 5.15, "LDA": 5.1, "HSE06": 4.55}, "e33_C_per_m2": {"r²SCAN+rVV10": 2.34, "r²SCAN": 2.26, "PBEsol": 2.46, "LDA": 2.59, "HSE06": 2.36}, "e31_C_per_m2": {"r²SCAN+rVV10": -0.76, "r²SCAN": -0.73, "PBEsol": -0.78, "LDA": -0.82, "HSE06": -0.75}, "e15_C_per_m2": {"r²SCAN+rVV10": -0.29, "r²SCAN": -0.27, "PBEsol": -0.29, "LDA": -0.31, "HSE06": -0.28}, "d33_pm_per_V": {"r²SCAN+rVV10": 16.8, "r²SCAN": 15.7, "PBEsol": 20.9, "LDA": 22.2, "HSE06": 17.0}, "d31_pm_per_V": {"r²SCAN+rVV10": -6.3, "r²SCAN": -5.9, "PBEsol": -7.7, "LDA": -8.2, "HSE06": -6.3}, "d15_pm_per_V": {"r²SCAN+rVV10": -2.8, "r²SCAN": -2.6, "PBEsol": -3.1, "LDA": -3.1, "HSE06": -2.7}, "d33f_pm_per_V": {"r²SCAN+rVV10": 9.92, "r²SCAN": 9.49, "PBEsol": 11.6, "LDA": 11.98, "HSE06": 10.07}, "e31f_C_per_m2": {"r²SCAN+rVV10": -2.04, "r²SCAN": -1.93, "PBEsol": -2.25, "LDA": -2.44, "HSE06": -2.05}, "thickness_coupling_kt2_percent": {"r²SCAN+rVV10": 17.7, "r²SCAN": 16.6, "PBEsol": 19.8, "LDA": 21.5, "HSE06": 18.2}, "C33_GPa": {"r²SCAN+rVV10": 236, "r²SCAN": 238, "PBEsol": 212, "LDA": 217, "HSE06": 234}, "C11_GPa": {"r²SCAN+rVV10": 321, "r²SCAN": 320, "PBEsol": 301, "LDA": 316, "HSE06": 322}, "C12_GPa": {"r²SCAN+rVV10": 147, "r²SCAN": 143, "PBEsol": 143, "LDA": 153, "HSE06": 145}, "C13_GPa": {"r²SCAN+rVV10": 129, "r²SCAN": 126, "PBEsol": 127, "LDA": 135, "HSE06": 129}, "C44_GPa": {"r²SCAN+rVV10": 103, "r²SCAN": 103, "PBEsol": 96, "LDA": 100, "HSE06": 105}, "sound_speed_along_c_km_per_s": {"r²SCAN+rVV10": 9.26, "r²SCAN": 9.26, "PBEsol": 8.9, "LDA": 8.98, "HSE06": 9.25}, "gap_eV": {"r²SCAN+rVV10": 3.57, "r²SCAN": 3.59, "PBEsol": 3.12, "LDA": 3.07, "HSE06": 4.52}, "lattice_constants_A": {"r²SCAN+rVV10": [3.227, 5.004], "r²SCAN": [3.23, 5.018], "PBEsol": [3.234, 4.996], "LDA": [3.21, 4.945], "HSE06": [3.228, 5.003]}, "what_explains_them_in_r²SCAN+rVV10": {"c_over_a": 1.551, "mean_u": 0.3916, "least_and_most_buckling_of_a_column_A": [0.34, 0.64], "volume_per_cation_site_A3": 22.56, "density_g_per_cm3": 3.345, "by_element": {"Al": {"coordination": 4.0, "bond_A": 1.899, "bader_charge_e": 2.5, "born_charge_11_33_e": [2.6, 2.71], "shift_against_N_pm_per_MV_per_cm": 0.25, "shift_against_N_pm_per_percent_of_strain": 1.03}, "Sc": {"coordination": 4.0, "bond_A": 2.072, "bader_charge_e": 1.89, "born_charge_11_33_e": [3.02, 3.25], "shift_against_N_pm_per_MV_per_cm": 0.48, "shift_against_N_pm_per_percent_of_strain": 2.46}, "Mg": {"coordination": 4.0, "bond_A": 2.048, "bader_charge_e": 1.7, "born_charge_11_33_e": [1.93, 2.1], "shift_against_N_pm_per_MV_per_cm": 0.28, "shift_against_N_pm_per_percent_of_strain": 1.48}, "N": {"coordination": 3.8, "bond_A": 1.931, "bader_charge_e": -2.34, "born_charge_11_33_e": [-2.7, -2.83]}, "O": {"coordination": 3.7, "bond_A": 1.959, "bader_charge_e": -1.64, "born_charge_11_33_e": [-2.27, -2.56], "shift_against_N_pm_per_MV_per_cm": 0.11, "shift_against_N_pm_per_percent_of_strain": 0.93}}, "largest_shear_stress_that_the_held_shape_leaves_GPa": 0.4, "vacancies'_and_guest_anions'_sites": [{"what": "O", "bonded_sites": ["Al", "Mg", "Sc", "Sc"], "nearest_dopant_A": 2.0}, {"what": "O", "bonded_sites": ["Al", "Al", "Mg", "Sc"], "nearest_dopant_A": 2.0}], "effective_polar_frequency_11_33_per_cm": [619, 500], "ions'_part_of_the_permittivity_33": {"linear": 7.22, "between fields of ±1 MV/cm": 7.21}, "with_the_ions_clamped": {"e33_C_per_m2": -0.47, "C33_GPa": 379}, "ions'_part_of_e33_C_per_m2": {"linear": 2.81, "between strains of ±0.5%": 2.81}}}}, "changes": {"from": "AlN with Sc on 25% of the cation sites, stress-free", "the wurtzite phase's static permittivity along c": {"r²SCAN+rVV10": 0.18, "r²SCAN": 0.18, "PBEsol": 0.2, "LDA": 0.22, "HSE06": 0.21, "methods_agree_on_the_sign": "yes"}, "the wurtzite phase's e33, in C/m²": {"r²SCAN+rVV10": 0.09, "r²SCAN": 0.09, "PBEsol": 0.1, "LDA": 0.1, "HSE06": 0.09, "methods_agree_on_the_sign": "yes"}, "the wurtzite phase's d33 with its plane clamped, in pm/V": {"r²SCAN+rVV10": 0.86, "r²SCAN": 0.83, "PBEsol": 1.05, "LDA": 1.14, "HSE06": 0.87, "methods_agree_on_the_sign": "yes"}, "the wurtzite phase's thickness coupling kt², in %": {"r²SCAN+rVV10": 1.6, "r²SCAN": 1.6, "PBEsol": 1.8, "LDA": 2.0, "HSE06": 1.6, "methods_agree_on_the_sign": "yes"}, "the wurtzite phase's C33, in GPa": {"r²SCAN+rVV10": -12, "r²SCAN": -13, "PBEsol": -12, "LDA": -13, "HSE06": -12, "methods_agree_on_the_sign": "yes"}}, "r²SCAN+rVV10_structure_of_the_wurtzite_phase": {"cell_A": [[9.681, 0.0, 0.0], [0.0, 11.178, 0.0], [0.0, 0.0, 10.009]], "fractional_positions": {"Al": "0.9974 0.0054 0.0002; 0.1610 0.2516 0.0018; 0.9993 0.1631 0.2513; 0.1625 0.4098 0.2491; 0.9936 0.0010 0.5022; 0.1532 0.2530 0.5014; 0.9935 0.1668 0.7510; 0.1583 0.4159 0.7527; 0.9995 0.4971 0.9998; 0.1568 0.9249 0.2576; 0.9975 0.5005 0.5066; 0.1551 0.7526 0.5111; 0.9924 0.6639 0.7474; 0.1598 0.9215 0.7492; 0.3306 0.1735 0.2620; 0.5048 0.4099 0.2595; 0.5102 0.2476 0.4999; 0.3325 0.4939 0.0075; 0.5015 0.7474 0.9983; 0.5062 0.9210 0.2580; 0.5085 0.7509 0.5047; 0.5034 0.9125 0.7464; 0.8358 0.2482 0.0018; 0.6694 0.1613 0.2579; 0.6739 0.9974 0.5046; 0.8344 0.2473 0.5039; 0.6761 0.1612 0.7471; 0.6676 0.5016 0.0041; 0.8353 0.7498 0.9986; 0.8350 0.9202 0.2532; 0.6779 0.5033 0.4977; 0.8364 0.7510 0.5041; 0.6750 0.6755 0.7535; 0.8401 0.9155 0.7483", "Sc": "0.1532 0.7524 0.9855; 0.3318 0.0013 0.0050; 0.5044 0.2542 0.0011; 0.3326 0.9953 0.4848; 0.3278 0.1668 0.7354; 0.5074 0.4180 0.7386; 0.3292 0.6711 0.2414; 0.3270 0.4957 0.4857; 0.3324 0.6656 0.7454; 0.6729 0.9943 0.9930; 0.8391 0.4130 0.2400; 0.6687 0.6735 0.2443", "Mg": "0.9980 0.6699 0.2546; 0.8413 0.4126 0.7525", "N": "0.9992 0.0021 0.1919; 0.1643 0.2455 0.1943; 0.9974 0.1631 0.4410; 0.1462 0.4099 0.4365; 0.9991 0.0034 0.6912; 0.1456 0.2564 0.6896; 0.9985 0.1688 0.9433; 0.1665 0.4157 0.9449; 0.0176 0.5006 0.1851; 0.9986 0.6655 0.4585; 0.1458 0.9100 0.4430; 0.0092 0.5060 0.6937; 0.1510 0.7578 0.7056; 0.9828 0.6557 0.9371; 0.1549 0.9287 0.9375; 0.3313 0.0034 0.2254; 0.5021 0.2453 0.2122; 0.3304 0.1838 0.4554; 0.5197 0.4130 0.4533; 0.3330 0.9840 0.6947; 0.5166 0.2415 0.6897; 0.3233 0.1752 0.9438; 0.5016 0.4308 0.9444; 0.3357 0.4837 0.2063; 0.4958 0.7669 0.1861; 0.3307 0.6837 0.4564; 0.5191 0.9101 0.4454; 0.3221 0.4892 0.6908; 0.5153 0.7504 0.6930; 0.3373 0.6588 0.9628; 0.4976 0.9037 0.9339; 0.6672 0.0007 0.2023; 0.8331 0.2326 0.1919; 0.6710 0.1615 0.4472; 0.8347 0.4150 0.4550; 0.6707 0.9951 0.6980; 0.8331 0.2386 0.6896; 0.6793 0.1696 0.9354; 0.8310 0.4146 0.9640; 0.6539 0.4960 0.1918; 0.8373 0.7657 0.1841; 0.6711 0.6664 0.4524; 0.8346 0.9156 0.4454; 0.8341 0.7526 0.6941; 0.6685 0.6664 0.9456; 0.8509 0.9094 0.9360", "O": "0.1611 0.7721 0.1923; 0.6781 0.5194 0.6867"}}, "run_times": ["one phase's search with PET-MAD, and its r²SCAN+rVV10 relaxations in our DFT code, 2 runs (96 atoms): 818 to 1,621 s each on 8 vCPUs (Intel Xeon).", "r²SCAN+rVV10 relaxations and responses to fields and strains, for 1 phase, in our DFT code (96 atoms): 1,191 s on 16 vCPUs (Intel Xeon).", "the phases relaxed again in r²SCAN, in our DFT code, with steps from PET-MAD (96 atoms): 33 s on 8 vCPUs (AMD EPYC).", "r²SCAN relaxations and responses to fields and strains, for 1 phase, in our DFT code (96 atoms): 599 s on 16 vCPUs (Intel Xeon).", "the phases relaxed again in PBEsol, in our DFT code, with steps from PET-MAD (96 atoms): 29 s on 8 vCPUs (AMD EPYC).", "PBEsol relaxations and responses to fields and strains, for 1 phase, in our DFT code (96 atoms): 329 s on 16 vCPUs (AMD EPYC).", "the phases relaxed again in LDA, in our DFT code, with steps from PET-MAD (96 atoms): 33 s on 8 vCPUs (Intel Xeon).", "LDA relaxations and responses to fields and strains, for 1 phase, in our DFT code (96 atoms): 444 s on 16 vCPUs (AMD EPYC).", "HSE06 relaxations and responses to fields and strains, for 1 phase, in our DFT code (96 atoms): 5,476 s on 16 vCPUs (Intel Xeon 6975P-C)."]}